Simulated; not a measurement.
{"material": "amorphous Lu₀.₆Y₀.₄O₁.₅ on GaN", "family": "amorphous insulators on GaN and silicon carbide", "design": {"channel": "GaN", "host": "Lu", "guest": "Y", "share": 0.4, "nitrogen": 0}, "what": "one periodic stack of partly crystallised Lu₀.₆Y₀.₄O₁.₅ and GaN(0001), with two interfaces", "formula": "Ga120Lu24Y16H18N120O69", "method": "Quenched from the melt with the learned potential PET-MAD, and partly relaxed in r²SCAN with the channel's inner planes held. The barriers use this stack's line-up, HSE06 edges for the channel, and dielectric-dependent PBE0 edges for the vibrating glass. The channel is two mirrored halves, whose backs are capped with hydrogen and face each other across a gap.", "check_against_measurements": {"summary": "Barriers for holes were compared with 18 photoemission values from three groups, mostly of simple oxides on GaN. A change of insulator within one group's values was 0.63 eV off, against 1.03 eV for predicting no change, but among the metal oxides alone it was hardly better than predicting no change. Barriers for electrons failed the same check (1.6 eV off, no better than no change), and oxynitrides, the interface's own dipole and the other properties are unchecked.", "properties": {"barrier for holes": {"bar": "missed, with an error in a change of 0.63 eV, where 0.5 was allowed and predicting no change gives 1.03", "least_change_taken_as_resolved": "0.65 eV"}}, "failed": {"barrier for electrons": "an error in a change of 1.63 eV, against a bar of 0.50 and 1.60 for predicting no change"}}, "known_limit": "Against 12 measured cases on GaN and SiC, ten of this method's conduction edges were within about 0.8 eV, as often high as low. MgO's was about 3 eV too low, and that of an oxide of Al and Ti 1.5 eV too high. So a change in the barrier for electrons between insulators was no better than predicting none.", "caveats": ["By our own rule, a cell is partly crystallised if its cations' strongest Bragg peak is over half a perfect crystal's. Glassy ones have 0.15 to 0.4 of it, and some lie between.", "The hybrid's gaps of these glasses can miss those of real films by about 2 eV either way. Silica's is 9.9 eV against a measured 8.9 (Afanas'ev and Stesmans, 2000), and MgO's barriers on GaN are 2.3 eV for holes and 0.1 for electrons, against a measured 1.2 and 2.8 (Supardan and colleagues, 2019)."], "caution": "Some of these results are doubtful; see the notes after them.", "quench_ps": 13.8, "partly_crystallised": true, "strongest_bragg_peak_of_the_cations": 0.708, "barriers_ev": {"electrons": 1.267, "holes": 1.26}, "r2scan_gap_at_one_k_point_ev": 2.327, "largest_force_left_ev_angstrom": 0.126, "structure_from_learned_potential": {"lattice_angstrom": [[9.567, 5.524, 0.0], [-9.567, 5.524, 0.0], [0.0, 0.0, 45.181]], "sites_fractional": [["Ga", 0.0017, 0.4964, 0.6223], ["Ga", 0.1673, 0.8308, 0.6214], ["Ga", 0.9993, 0.9947, 0.6215], ["Ga", 0.1674, 0.3314, 0.6213], ["Ga", 0.3399, 0.671, 0.6241], ["Ga", 0.3324, 0.1666, 0.6184], ["Ga", 0.5002, 0.497, 0.6219], ["Ga", 0.67, 0.8289, 0.6197], ["Ga", 0.5011, 0.9996, 0.6184], ["Ga", 0.6673, 0.3308, 0.6202], ["Ga", 0.8344, 0.6623, 0.6213], ["Ga", 0.834, 0.1615, 0.6199], ["N", 0.1696, 0.6643, 0.6083], ["N", 0.3315, 0.9976, 0.6061], ["N", 0.1632, 0.1642, 0.6065], ["N", 0.3343, 0.5009, 0.6083], ["N", 0.5027, 0.8315, 0.6067], ["N", 0.5014, 0.3322, 0.6062], ["N", 0.6676, 0.6605, 0.6068], ["N", 0.8347, 0.9962, 0.606], ["N", 0.669, 0.1657, 0.606], ["N", 0.837, 0.4982, 0.6071], ["N", 0.0002, 0.829, 0.6071], ["N", 0.0015, 0.3318, 0.6071], ["Ga", 0.1674, 0.6661, 0.5644], ["Ga", 0.3326, 0.9993, 0.5631], ["Ga", 0.1654, 0.1664, 0.5634], ["Ga", 0.3336, 0.5006, 0.5644], ["Ga", 0.4998, 0.8321, 0.5635], ["Ga", 0.5006, 0.3338, 0.5633], ["Ga", 0.6668, 0.6654, 0.5636], ["Ga", 0.8337, 0.9995, 0.5632], ["Ga", 0.6673, 0.167, 0.5631], ["Ga", 0.8344, 0.5001, 0.5638], ["Ga", 1.0, 0.8328, 0.5638], ["Ga", 0.0005, 0.3336, 0.5638], ["N", 0.0, 0.5, 0.5494], ["N", 0.1667, 0.8333, 0.5494], ["N", 0.0, 0.0, 0.5494], ["N", 0.1667, 0.3333, 0.5494], ["N", 0.3333, 0.6667, 0.5494], ["N", 0.3333, 0.1667, 0.5494], ["N", 0.5, 0.5, 0.5494], ["N", 0.6667, 0.8333, 0.5494], ["N", 0.5, 0.0, 0.5494], ["N", 0.6667, 0.3333, 0.5494], ["N", 0.8333, 0.6667, 0.5494], ["N", 0.8333, 0.1667, 0.5494], ["Ga", 0.0, 0.5, 0.506], ["Ga", 0.1667, 0.8333, 0.506], ["Ga", 0.0, 0.0, 0.506], ["Ga", 0.1667, 0.3333, 0.506], ["Ga", 0.3333, 0.6667, 0.506], ["Ga", 0.3333, 0.1667, 0.506], ["Ga", 0.5, 0.5, 0.506], ["Ga", 0.6667, 0.8333, 0.506], ["Ga", 0.5, 0.0, 0.506], ["Ga", 0.6667, 0.3333, 0.506], ["Ga", 0.8333, 0.6667, 0.506], ["Ga", 0.8333, 0.1667, 0.506], ["N", 0.1667, 0.6667, 0.4919], ["N", 0.3333, 1.0, 0.4919], ["N", 0.1667, 0.1667, 0.4919], ["N", 0.3333, 0.5, 0.4919], ["N", 0.5, 0.8333, 0.4919], ["N", 0.5, 0.3333, 0.4919], ["N", 0.6667, 0.6667, 0.4919], ["N", 0.8333, 1.0, 0.4919], ["N", 0.6667, 0.1667, 0.4919], ["N", 0.8333, 0.5, 0.4919], ["N", 0.0, 0.8333, 0.4919], ["N", 1.0, 0.3333, 0.4919], ["Ga", 0.1667, 0.6667, 0.4486], ["Ga", 0.3333, 1.0, 0.4486], ["Ga", 0.1667, 0.1667, 0.4486], ["Ga", 0.3333, 0.5, 0.4486], ["Ga", 0.5, 0.8333, 0.4486], ["Ga", 0.5, 0.3333, 0.4486], ["Ga", 0.6667, 0.6667, 0.4486], ["Ga", 0.8333, 1.0, 0.4486], ["Ga", 0.6667, 0.1667, 0.4486], ["Ga", 0.8333, 0.5, 0.4486], ["Ga", 0.0, 0.8333, 0.4486], ["Ga", 1.0, 0.3333, 0.4486], ["N", 0.0, 0.5, 0.4344], ["N", 0.1667, 0.8333, 0.4344], ["N", 0.0, 0.0, 0.4344], ["N", 0.1667, 0.3333, 0.4344], ["N", 0.3333, 0.6667, 0.4344], ["N", 0.3333, 0.1667, 0.4344], ["N", 0.5, 0.5, 0.4344], ["N", 0.6667, 0.8333, 0.4344], ["N", 0.5, 0.0, 0.4344], ["N", 0.6667, 0.3333, 0.4344], ["N", 0.8333, 0.6667, 0.4344], ["N", 0.8333, 0.1667, 0.4344], ["Ga", 0.0, 0.5, 0.3911], ["Ga", 0.1667, 0.8333, 0.3911], ["Ga", 0.0, 0.0, 0.3911], ["Ga", 0.1667, 0.3333, 0.3911], ["Ga", 0.3333, 0.6667, 0.3911], ["Ga", 0.3333, 0.1667, 0.3911], ["Ga", 0.5, 0.5, 0.3911], ["Ga", 0.6667, 0.8333, 0.3911], ["Ga", 0.5, 0.0, 0.3911], ["Ga", 0.6667, 0.3333, 0.3911], ["Ga", 0.8333, 0.6667, 0.3911], ["Ga", 0.8333, 0.1667, 0.3911], ["N", 0.1667, 0.6667, 0.3769], ["N", 0.3333, 1.0, 0.3769], ["N", 0.1667, 0.1667, 0.3769], ["N", 0.3333, 0.5, 0.3769], ["N", 0.5, 0.8333, 0.3769], ["N", 0.5, 0.3333, 0.3769], ["N", 0.6667, 0.6667, 0.3769], ["N", 0.8333, 1.0, 0.3769], ["N", 0.6667, 0.1667, 0.3769], ["N", 0.8333, 0.5, 0.3769], ["N", 0.0, 0.8333, 0.3769], ["N", 1.0, 0.3333, 0.3769], ["H", 0.3333, 1.0, 0.3543], ["H", 0.1667, 0.1667, 0.3543], ["H", 0.3333, 0.5, 0.3543], ["H", 0.5, 0.8333, 0.3543], ["H", 0.6667, 0.6667, 0.3543], ["H", 0.6667, 0.1667, 0.3543], ["H", 0.8333, 0.5, 0.3543], ["H", 0.0, 0.8333, 0.3543], ["H", 1.0, 0.3333, 0.3543], ["Ga", 0.9998, 0.4984, 0.9986], ["Ga", 0.1655, 0.8372, 0.9983], ["Ga", 0.9958, 0.9954, 0.0003], ["Ga", 0.1633, 0.3314, 1.0], ["Ga", 0.3341, 0.6748, 0.9988], ["Ga", 0.3323, 0.1753, 0.0012], ["Ga", 0.4999, 0.505, 0.01], ["Ga", 0.6636, 0.8383, 0.9987], ["Ga", 0.495, 0.0101, 0.9992], ["Ga", 0.6683, 0.3374, 0.9974], ["Ga", 0.837, 0.6655, 0.9995], ["Ga", 0.8324, 0.1662, 0.999], ["N", 0.1654, 0.6689, 0.0131], ["N", 0.3283, 0.0051, 0.0144], ["N", 0.1618, 0.1657, 0.0147], ["N", 0.331, 0.5041, 0.0141], ["N", 0.4989, 0.8407, 0.0135], ["N", 0.5041, 0.3387, 0.0152], ["N", 0.6695, 0.6723, 0.0138], ["N", 0.83, 0.9993, 0.0142], ["N", 0.6661, 0.171, 0.0132], ["N", 0.8337, 0.4988, 0.0138], ["N", 0.9991, 0.8319, 0.0147], ["N", 0.9986, 0.3337, 0.0143], ["Ga", 0.1659, 0.667, 0.0566], ["Ga", 0.3323, 0.9996, 0.0573], ["Ga", 0.1655, 0.1661, 0.0575], ["Ga", 0.3301, 0.5005, 0.0584], ["Ga", 0.5001, 0.8347, 0.0568], ["Ga", 0.5012, 0.3315, 0.0587], ["Ga", 0.6705, 0.6706, 0.0582], ["Ga", 0.8332, 0.0005, 0.0571], ["Ga", 0.6669, 0.1672, 0.0566], ["Ga", 0.8336, 0.4993, 0.0569], ["Ga", 0.0008, 0.8335, 0.0574], ["Ga", 0.9991, 0.3333, 0.0572], ["N", 0.0, 0.5, 0.0716], ["N", 0.1667, 0.8333, 0.0716], ["N", 0.0, 0.0, 0.0716], ["N", 0.1667, 0.3333, 0.0716], ["N", 0.3333, 0.6667, 0.0716], ["N", 0.3333, 0.1667, 0.0716], ["N", 0.5, 0.5, 0.0716], ["N", 0.6667, 0.8333, 0.0716], ["N", 0.5, 0.0, 0.0716], ["N", 0.6667, 0.3333, 0.0716], ["N", 0.8333, 0.6667, 0.0716], ["N", 0.8333, 0.1667, 0.0716], ["Ga", 0.0, 0.5, 0.115], ["Ga", 0.1667, 0.8333, 0.115], ["Ga", 0.0, 0.0, 0.115], ["Ga", 0.1667, 0.3333, 0.115], ["Ga", 0.3333, 0.6667, 0.115], ["Ga", 0.3333, 0.1667, 0.115], ["Ga", 0.5, 0.5, 0.115], ["Ga", 0.6667, 0.8333, 0.115], ["Ga", 0.5, 0.0, 0.115], ["Ga", 0.6667, 0.3333, 0.115], ["Ga", 0.8333, 0.6667, 0.115], ["Ga", 0.8333, 0.1667, 0.115], ["N", 0.1667, 0.6667, 0.1291], ["N", 0.3333, 1.0, 0.1291], ["N", 0.1667, 0.1667, 0.1291], ["N", 0.3333, 0.5, 0.1291], ["N", 0.5, 0.8333, 0.1291], ["N", 0.5, 0.3333, 0.1291], ["N", 0.6667, 0.6667, 0.1291], ["N", 0.8333, 1.0, 0.1291], ["N", 0.6667, 0.1667, 0.1291], ["N", 0.8333, 0.5, 0.1291], ["N", 0.0, 0.8333, 0.1291], ["N", 1.0, 0.3333, 0.1291], ["Ga", 0.1667, 0.6667, 0.1724], ["Ga", 0.3333, 1.0, 0.1724], ["Ga", 0.1667, 0.1667, 0.1724], ["Ga", 0.3333, 0.5, 0.1724], ["Ga", 0.5, 0.8333, 0.1724], ["Ga", 0.5, 0.3333, 0.1724], ["Ga", 0.6667, 0.6667, 0.1724], ["Ga", 0.8333, 1.0, 0.1724], ["Ga", 0.6667, 0.1667, 0.1724], ["Ga", 0.8333, 0.5, 0.1724], ["Ga", 0.0, 0.8333, 0.1724], ["Ga", 1.0, 0.3333, 0.1724], ["N", 0.0, 0.5, 0.1866], ["N", 0.1667, 0.8333, 0.1866], ["N", 0.0, 0.0, 0.1866], ["N", 0.1667, 0.3333, 0.1866], ["N", 0.3333, 0.6667, 0.1866], ["N", 0.3333, 0.1667, 0.1866], ["N", 0.5, 0.5, 0.1866], ["N", 0.6667, 0.8333, 0.1866], ["N", 0.5, 0.0, 0.1866], ["N", 0.6667, 0.3333, 0.1866], ["N", 0.8333, 0.6667, 0.1866], ["N", 0.8333, 0.1667, 0.1866], ["Ga", 0.0, 0.5, 0.2299], ["Ga", 0.1667, 0.8333, 0.2299], ["Ga", 0.0, 0.0, 0.2299], ["Ga", 0.1667, 0.3333, 0.2299], ["Ga", 0.3333, 0.6667, 0.2299], ["Ga", 0.3333, 0.1667, 0.2299], ["Ga", 0.5, 0.5, 0.2299], ["Ga", 0.6667, 0.8333, 0.2299], ["Ga", 0.5, 0.0, 0.2299], ["Ga", 0.6667, 0.3333, 0.2299], ["Ga", 0.8333, 0.6667, 0.2299], ["Ga", 0.8333, 0.1667, 0.2299], ["N", 0.1667, 0.6667, 0.2441], ["N", 0.3333, 1.0, 0.2441], ["N", 0.1667, 0.1667, 0.2441], ["N", 0.3333, 0.5, 0.2441], ["N", 0.5, 0.8333, 0.2441], ["N", 0.5, 0.3333, 0.2441], ["N", 0.6667, 0.6667, 0.2441], ["N", 0.8333, 1.0, 0.2441], ["N", 0.6667, 0.1667, 0.2441], ["N", 0.8333, 0.5, 0.2441], ["N", 0.0, 0.8333, 0.2441], ["N", 1.0, 0.3333, 0.2441], ["H", 0.3333, 1.0, 0.2667], ["H", 0.1667, 0.1667, 0.2667], ["H", 0.3333, 0.5, 0.2667], ["H", 0.5, 0.8333, 0.2667], ["H", 0.6667, 0.6667, 0.2667], ["H", 0.6667, 0.1667, 0.2667], ["H", 0.8333, 0.5, 0.2667], ["H", 0.0, 0.8333, 0.2667], ["H", 1.0, 0.3333, 0.2667], ["Y", 0.7273, 0.0256, 0.7484], ["O", 0.6455, 0.8248, 0.9577], ["O", 0.8196, 0.9829, 0.7121], ["Lu", 0.825, 0.817, 0.6899], ["O", 0.3699, 0.6727, 0.7808], ["O", 0.3569, 0.6876, 0.6657], ["O", 0.8442, 0.228, 0.8381], ["O", 0.1632, 0.8467, 0.9572], ["O", 0.6499, 0.6161, 0.7849], ["O", 0.8853, 0.5154, 0.7869], ["Y", 0.0179, 0.4341, 0.8693], ["Lu", 0.3349, 0.3163, 0.6892], ["O", 0.9259, 0.0084, 0.8436], ["O", 0.7538, 0.2311, 0.7648], ["Y", 0.523, 0.1669, 0.8748], ["O", 0.8376, 0.1636, 0.9586], ["Lu", 0.4929, 0.6099, 0.7529], ["Lu", 0.8025, 0.2857, 0.6875], ["O", 0.4951, 0.4768, 0.6625], ["O", 0.6349, 0.1082, 0.7119], ["O", 0.3191, 0.1651, 0.6589], ["O", 0.1691, 0.8308, 0.6629], ["Lu", 0.514, 0.6503, 0.8799], ["O", 0.3416, 0.6862, 0.958], ["Y", 0.5404, 0.1914, 0.7436], ["Lu", 0.6564, 0.4811, 0.6886], ["O", 0.4245, 0.505, 0.8448], ["O", 0.5223, 0.8259, 0.7341], ["O", 0.0169, 0.3268, 0.9081], ["Lu", 0.8066, 0.8032, 0.9344], ["O", 0.6804, 0.3378, 0.6607], ["O", 0.8657, 0.4704, 0.8977], ["Lu", 0.3188, 0.0539, 0.8151], ["O", 0.6643, 0.3514, 0.9566], ["O", 0.8226, 0.0058, 0.7874], ["Y", 0.3141, 0.79, 0.7527], ["O", 0.8777, 0.7202, 0.8424], ["O", 0.3591, 0.9779, 0.8995], ["Lu", 0.7459, 0.0145, 0.8689], ["O", 0.1405, 0.6245, 0.7261], ["Lu", 0.2898, 0.0455, 0.9349], ["O", 0.1661, 0.8969, 0.8459], ["Y", 0.2649, 0.5127, 0.8142], ["O", 0.6484, 0.6091, 0.9068], ["Y", 0.7352, 0.3034, 0.8096], ["Y", 0.0398, 0.7195, 0.814], ["Lu", 0.9876, 0.1747, 0.8144], ["O", 0.9767, 0.9738, 0.9601], ["O", 0.6678, 0.3985, 0.8445], ["Y", 0.0092, 0.1496, 0.9327], ["O", 0.944, 0.8063, 0.7814], ["O", 0.1607, 0.1196, 0.7849], ["Lu", 0.0205, 0.9319, 0.873], ["O", 0.3541, 0.4728, 0.9082], ["O", 0.4497, 0.2753, 0.9027], ["Lu", 0.506, 0.4091, 0.8151], ["O", 0.3353, 0.9934, 0.732], ["O", 0.6841, 0.1392, 0.8976], ["O", 0.0057, 0.4895, 0.6642], ["O", 0.6729, 0.8136, 0.6601], ["O", 0.0816, 0.3578, 0.782], ["Lu", 0.2, 0.5043, 0.9325], ["Lu", 0.3002, 0.817, 0.8688], ["Lu", 0.0176, 0.6653, 0.9319], ["O", 0.3522, 0.2234, 0.962], ["Y", 0.7828, 0.8181, 0.8133], ["O", 0.4718, 0.8063, 0.8921], ["O", 0.8499, 0.9698, 0.9025], ["O", 0.8252, 0.4744, 0.719], ["O", 0.8349, 0.6527, 0.6634], ["O", 0.9398, 0.762, 0.9025], ["Lu", 0.2835, 0.3021, 0.876], ["O", 0.3208, 0.4618, 0.7224], ["Lu", 0.1154, 0.9573, 0.7534], ["O", 0.1655, 0.333, 0.96], ["Lu", 0.4987, 0.8745, 0.9365], ["O", 0.9716, 0.794, 0.7216], ["O", 0.9845, 0.9781, 0.662], ["Lu", 0.2011, 0.2907, 0.7561], ["O", 0.1359, 0.3335, 0.8466], ["Y", 0.0132, 0.6659, 0.6906], ["O", 0.0025, 0.4916, 0.9574], ["O", 0.1534, 0.6158, 0.836], ["Lu", 0.9977, 0.1435, 0.6881], ["Lu", 0.8129, 0.6333, 0.7547], ["O", 0.1691, 0.3285, 0.6635], ["O", 0.4922, 0.998, 0.659], ["Lu", 0.8037, 0.3005, 0.9311], ["Y", 0.5089, 0.4114, 0.9371], ["O", 0.366, 0.2253, 0.8426], ["O", 0.3715, 0.4245, 0.7823], ["O", 0.4958, 0.3106, 0.7143], ["O", 0.5174, 0.2356, 0.7907], ["Y", 0.9619, 0.4234, 0.7521], ["O", 0.4689, 0.0216, 0.9592], ["O", 0.4578, 0.0094, 0.8396], ["O", 0.6719, 0.6414, 0.7212], ["O", 0.6474, 0.8091, 0.8491], ["Y", 0.3365, 0.0145, 0.683], ["Y", 0.5644, 0.8872, 0.6857], ["O", 0.2162, 0.8696, 0.7837], ["O", 0.1586, 0.6344, 0.8994], ["O", 0.8407, 0.156, 0.6604], ["O", 0.8423, 0.6596, 0.9593], ["Y", 0.1968, 0.5119, 0.6905], ["Lu", 0.7775, 0.5742, 0.8766], ["O", 0.1549, 0.1079, 0.9016], ["O", 0.161, 0.1462, 0.7192], ["O", 0.9892, 0.3103, 0.715]]}, "structure_after_r2scan": {"lattice_angstrom": [[9.567, 5.524, 0.0], [-9.567, 5.524, 0.0], [0.0, 0.0, 45.181]], "sites_fractional": [["Ga", 0.0011, 0.4966, 0.6221], ["Ga", 0.165, 0.8291, 0.6204], ["Ga", 0.9997, 0.9952, 0.6214], ["Ga", 0.1678, 0.3324, 0.6212], ["Ga", 0.3383, 0.6708, 0.6235], ["Ga", 0.333, 0.1687, 0.6179], ["Ga", 0.5018, 0.4989, 0.6216], ["Ga", 0.6695, 0.8327, 0.621], ["Ga", 0.496, 0.002, 0.6205], ["Ga", 0.668, 0.3317, 0.6206], ["Ga", 0.8344, 0.6643, 0.6216], ["Ga", 0.8352, 0.1622, 0.6201], ["N", 0.1687, 0.6635, 0.6077], ["N", 0.3291, 0.998, 0.6059], ["N", 0.1628, 0.1652, 0.6063], ["N", 0.3352, 0.5018, 0.6081], ["N", 0.5022, 0.8355, 0.6077], ["N", 0.5033, 0.3341, 0.606], ["N", 0.6684, 0.6653, 0.6073], ["N", 0.8348, 0.9968, 0.6063], ["N", 0.6675, 0.1645, 0.607], ["N", 0.8367, 0.4997, 0.6072], ["N", 0.9991, 0.8295, 0.6067], ["N", 0.0016, 0.3325, 0.607], ["Ga", 0.1671, 0.6659, 0.5642], ["Ga", 0.3326, 0.9993, 0.5631], ["Ga", 0.1652, 0.1664, 0.5634], ["Ga", 0.3337, 0.5007, 0.5644], ["Ga", 0.5001, 0.8334, 0.5641], ["Ga", 0.5011, 0.3342, 0.5632], ["Ga", 0.6671, 0.6665, 0.5639], ["Ga", 0.8336, 0.9994, 0.5635], ["Ga", 0.6667, 0.1664, 0.5637], ["Ga", 0.8343, 0.5004, 0.5639], ["Ga", 0.9997, 0.8329, 0.5637], ["Ga", 0.0005, 0.3337, 0.5638], ["N", 0.0, 0.5, 0.5494], ["N", 0.1667, 0.8333, 0.5494], ["N", 0.0, 0.0, 0.5494], ["N", 0.1667, 0.3333, 0.5494], ["N", 0.3333, 0.6667, 0.5494], ["N", 0.3333, 0.1667, 0.5494], ["N", 0.5, 0.5, 0.5494], ["N", 0.6667, 0.8333, 0.5494], ["N", 0.5, 0.0, 0.5494], ["N", 0.6667, 0.3333, 0.5494], ["N", 0.8333, 0.6667, 0.5494], ["N", 0.8333, 0.1667, 0.5494], ["Ga", 0.0, 0.5, 0.506], ["Ga", 0.1667, 0.8333, 0.506], ["Ga", 0.0, 0.0, 0.506], ["Ga", 0.1667, 0.3333, 0.506], ["Ga", 0.3333, 0.6667, 0.506], ["Ga", 0.3333, 0.1667, 0.506], ["Ga", 0.5, 0.5, 0.506], ["Ga", 0.6667, 0.8333, 0.506], ["Ga", 0.5, 0.0, 0.506], ["Ga", 0.6667, 0.3333, 0.506], ["Ga", 0.8333, 0.6667, 0.506], ["Ga", 0.8333, 0.1667, 0.506], ["N", 0.1667, 0.6667, 0.4919], ["N", 0.3333, 1.0, 0.4919], ["N", 0.1667, 0.1667, 0.4919], ["N", 0.3333, 0.5, 0.4919], ["N", 0.5, 0.8333, 0.4919], ["N", 0.5, 0.3333, 0.4919], ["N", 0.6667, 0.6667, 0.4919], ["N", 0.8333, 1.0, 0.4919], ["N", 0.6667, 0.1667, 0.4919], ["N", 0.8333, 0.5, 0.4919], ["N", 0.0, 0.8333, 0.4919], ["N", 1.0, 0.3333, 0.4919], ["Ga", 0.1667, 0.6667, 0.4486], ["Ga", 0.3333, 1.0, 0.4486], ["Ga", 0.1667, 0.1667, 0.4486], ["Ga", 0.3333, 0.5, 0.4486], ["Ga", 0.5, 0.8333, 0.4486], ["Ga", 0.5, 0.3333, 0.4486], ["Ga", 0.6667, 0.6667, 0.4486], ["Ga", 0.8333, 1.0, 0.4486], ["Ga", 0.6667, 0.1667, 0.4486], ["Ga", 0.8333, 0.5, 0.4486], ["Ga", 0.0, 0.8333, 0.4486], ["Ga", 1.0, 0.3333, 0.4486], ["N", 0.0, 0.5, 0.4344], ["N", 0.1667, 0.8333, 0.4344], ["N", 0.0, 0.0, 0.4344], ["N", 0.1667, 0.3333, 0.4344], ["N", 0.3333, 0.6667, 0.4344], ["N", 0.3333, 0.1667, 0.4344], ["N", 0.5, 0.5, 0.4344], ["N", 0.6667, 0.8333, 0.4344], ["N", 0.5, 0.0, 0.4344], ["N", 0.6667, 0.3333, 0.4344], ["N", 0.8333, 0.6667, 0.4344], ["N", 0.8333, 0.1667, 0.4344], ["Ga", 0.0, 0.5, 0.3911], ["Ga", 0.1667, 0.8333, 0.3911], ["Ga", 0.0, 0.0, 0.3911], ["Ga", 0.1667, 0.3333, 0.3911], ["Ga", 0.3333, 0.6667, 0.3911], ["Ga", 0.3333, 0.1667, 0.3911], ["Ga", 0.5, 0.5, 0.3911], ["Ga", 0.6667, 0.8333, 0.3911], ["Ga", 0.5, 0.0, 0.3911], ["Ga", 0.6667, 0.3333, 0.3911], ["Ga", 0.8333, 0.6667, 0.3911], ["Ga", 0.8333, 0.1667, 0.3911], ["N", 0.1667, 0.6667, 0.3769], ["N", 0.3333, 1.0, 0.3769], ["N", 0.1667, 0.1667, 0.3769], ["N", 0.3333, 0.5, 0.3769], ["N", 0.5, 0.8333, 0.3769], ["N", 0.5, 0.3333, 0.3769], ["N", 0.6667, 0.6667, 0.3769], ["N", 0.8333, 1.0, 0.3769], ["N", 0.6667, 0.1667, 0.3769], ["N", 0.8333, 0.5, 0.3769], ["N", 0.0, 0.8333, 0.3769], ["N", 1.0, 0.3333, 0.3769], ["H", 0.3333, 1.0, 0.3543], ["H", 0.1667, 0.1667, 0.3543], ["H", 0.3333, 0.5, 0.3543], ["H", 0.5, 0.8333, 0.3543], ["H", 0.6667, 0.6667, 0.3543], ["H", 0.6667, 0.1667, 0.3543], ["H", 0.8333, 0.5, 0.3543], ["H", 0.0, 0.8333, 0.3543], ["H", 1.0, 0.3333, 0.3543], ["Ga", 0.9992, 0.4955, 0.9993], ["Ga", 0.1682, 0.8389, 0.9991], ["Ga", 0.9946, 0.9928, 0.0003], ["Ga", 0.1648, 0.3326, 0.9998], ["Ga", 0.3341, 0.6742, 0.9976], ["Ga", 0.332, 0.1731, 0.0004], ["Ga", 0.4998, 0.504, 0.0096], ["Ga", 0.6632, 0.837, 0.9975], ["Ga", 0.4966, 0.007, 0.9987], ["Ga", 0.6694, 0.3353, 0.9974], ["Ga", 0.8363, 0.6644, 0.0006], ["Ga", 0.8352, 0.1637, 0.9999], ["N", 0.1654, 0.6682, 0.0128], ["N", 0.3314, 0.0056, 0.0143], ["N", 0.1622, 0.165, 0.0142], ["N", 0.3318, 0.5045, 0.0141], ["N", 0.4992, 0.8387, 0.0131], ["N", 0.5038, 0.3372, 0.0146], ["N", 0.6692, 0.6718, 0.0136], ["N", 0.8294, 0.9956, 0.0145], ["N", 0.6677, 0.169, 0.013], ["N", 0.8335, 0.4972, 0.0142], ["N", 0.0004, 0.8311, 0.015], ["N", 0.0001, 0.3327, 0.0147], ["Ga", 0.166, 0.667, 0.0564], ["Ga", 0.3329, 1.0, 0.0572], ["Ga", 0.1655, 0.166, 0.0572], ["Ga", 0.3301, 0.5007, 0.0581], ["Ga", 0.5002, 0.8345, 0.0564], ["Ga", 0.5011, 0.3314, 0.0583], ["Ga", 0.6701, 0.6707, 0.058], ["Ga", 0.8328, 0.9996, 0.0572], ["Ga", 0.6669, 0.1668, 0.0565], ["Ga", 0.8335, 0.4989, 0.057], ["Ga", 0.001, 0.8336, 0.0575], ["Ga", 0.9994, 0.3332, 0.0573], ["N", 0.0, 0.5, 0.0716], ["N", 0.1667, 0.8333, 0.0716], ["N", 0.0, 0.0, 0.0716], ["N", 0.1667, 0.3333, 0.0716], ["N", 0.3333, 0.6667, 0.0716], ["N", 0.3333, 0.1667, 0.0716], ["N", 0.5, 0.5, 0.0716], ["N", 0.6667, 0.8333, 0.0716], ["N", 0.5, 0.0, 0.0716], ["N", 0.6667, 0.3333, 0.0716], ["N", 0.8333, 0.6667, 0.0716], ["N", 0.8333, 0.1667, 0.0716], ["Ga", 0.0, 0.5, 0.115], ["Ga", 0.1667, 0.8333, 0.115], ["Ga", 0.0, 0.0, 0.115], ["Ga", 0.1667, 0.3333, 0.115], ["Ga", 0.3333, 0.6667, 0.115], ["Ga", 0.3333, 0.1667, 0.115], ["Ga", 0.5, 0.5, 0.115], ["Ga", 0.6667, 0.8333, 0.115], ["Ga", 0.5, 0.0, 0.115], ["Ga", 0.6667, 0.3333, 0.115], ["Ga", 0.8333, 0.6667, 0.115], ["Ga", 0.8333, 0.1667, 0.115], ["N", 0.1667, 0.6667, 0.1291], ["N", 0.3333, 1.0, 0.1291], ["N", 0.1667, 0.1667, 0.1291], ["N", 0.3333, 0.5, 0.1291], ["N", 0.5, 0.8333, 0.1291], ["N", 0.5, 0.3333, 0.1291], ["N", 0.6667, 0.6667, 0.1291], ["N", 0.8333, 1.0, 0.1291], ["N", 0.6667, 0.1667, 0.1291], ["N", 0.8333, 0.5, 0.1291], ["N", 0.0, 0.8333, 0.1291], ["N", 1.0, 0.3333, 0.1291], ["Ga", 0.1667, 0.6667, 0.1724], ["Ga", 0.3333, 1.0, 0.1724], ["Ga", 0.1667, 0.1667, 0.1724], ["Ga", 0.3333, 0.5, 0.1724], ["Ga", 0.5, 0.8333, 0.1724], ["Ga", 0.5, 0.3333, 0.1724], ["Ga", 0.6667, 0.6667, 0.1724], ["Ga", 0.8333, 1.0, 0.1724], ["Ga", 0.6667, 0.1667, 0.1724], ["Ga", 0.8333, 0.5, 0.1724], ["Ga", 0.0, 0.8333, 0.1724], ["Ga", 1.0, 0.3333, 0.1724], ["N", 0.0, 0.5, 0.1866], ["N", 0.1667, 0.8333, 0.1866], ["N", 0.0, 0.0, 0.1866], ["N", 0.1667, 0.3333, 0.1866], ["N", 0.3333, 0.6667, 0.1866], ["N", 0.3333, 0.1667, 0.1866], ["N", 0.5, 0.5, 0.1866], ["N", 0.6667, 0.8333, 0.1866], ["N", 0.5, 0.0, 0.1866], ["N", 0.6667, 0.3333, 0.1866], ["N", 0.8333, 0.6667, 0.1866], ["N", 0.8333, 0.1667, 0.1866], ["Ga", 0.0, 0.5, 0.2299], ["Ga", 0.1667, 0.8333, 0.2299], ["Ga", 0.0, 0.0, 0.2299], ["Ga", 0.1667, 0.3333, 0.2299], ["Ga", 0.3333, 0.6667, 0.2299], ["Ga", 0.3333, 0.1667, 0.2299], ["Ga", 0.5, 0.5, 0.2299], ["Ga", 0.6667, 0.8333, 0.2299], ["Ga", 0.5, 0.0, 0.2299], ["Ga", 0.6667, 0.3333, 0.2299], ["Ga", 0.8333, 0.6667, 0.2299], ["Ga", 0.8333, 0.1667, 0.2299], ["N", 0.1667, 0.6667, 0.2441], ["N", 0.3333, 1.0, 0.2441], ["N", 0.1667, 0.1667, 0.2441], ["N", 0.3333, 0.5, 0.2441], ["N", 0.5, 0.8333, 0.2441], ["N", 0.5, 0.3333, 0.2441], ["N", 0.6667, 0.6667, 0.2441], ["N", 0.8333, 1.0, 0.2441], ["N", 0.6667, 0.1667, 0.2441], ["N", 0.8333, 0.5, 0.2441], ["N", 0.0, 0.8333, 0.2441], ["N", 1.0, 0.3333, 0.2441], ["H", 0.3333, 1.0, 0.2667], ["H", 0.1667, 0.1667, 0.2667], ["H", 0.3333, 0.5, 0.2667], ["H", 0.5, 0.8333, 0.2667], ["H", 0.6667, 0.6667, 0.2667], ["H", 0.6667, 0.1667, 0.2667], ["H", 0.8333, 0.5, 0.2667], ["H", 0.0, 0.8333, 0.2667], ["H", 1.0, 0.3333, 0.2667], ["Y", 0.7312, 0.0208, 0.7484], ["O", 0.6459, 0.822, 0.9564], ["O", 0.8582, 0.9914, 0.7179], ["Lu", 0.8215, 0.8197, 0.6909], ["O", 0.3668, 0.6715, 0.7812], ["O", 0.352, 0.6881, 0.6649], ["O", 0.8432, 0.2142, 0.8415], ["O", 0.1682, 0.8525, 0.9579], ["O", 0.6477, 0.6136, 0.7847], ["O", 0.9026, 0.5371, 0.784], ["Y", 0.0023, 0.405, 0.8679], ["Lu", 0.3459, 0.3283, 0.6887], ["O", 0.9399, 0.0006, 0.8427], ["O", 0.7512, 0.2266, 0.7655], ["Y", 0.5653, 0.1679, 0.8793], ["O", 0.8526, 0.1575, 0.9599], ["Lu", 0.4922, 0.6108, 0.7524], ["Lu", 0.8115, 0.2883, 0.6873], ["O", 0.5068, 0.4861, 0.662], ["O", 0.6525, 0.1073, 0.7116], ["O", 0.3237, 0.1759, 0.6579], ["O", 0.1558, 0.8197, 0.6615], ["Lu", 0.5119, 0.6321, 0.8791], ["O", 0.3382, 0.6841, 0.9572], ["Y", 0.5415, 0.1857, 0.7411], ["Lu", 0.6629, 0.4828, 0.6889], ["O", 0.4261, 0.4972, 0.843], ["O", 0.5229, 0.8251, 0.7341], ["O", 0.014, 0.3141, 0.9084], ["Lu", 0.8048, 0.7956, 0.9338], ["O", 0.6872, 0.3385, 0.661], ["O", 0.8059, 0.3903, 0.8915], ["Lu", 0.3418, 0.0466, 0.8174], ["O", 0.6676, 0.3419, 0.9564], ["O", 0.7958, 0.9976, 0.7918], ["Y", 0.3113, 0.788, 0.7526], ["O", 0.8826, 0.7151, 0.8429], ["O", 0.3817, 0.9633, 0.8993], ["Lu", 0.7732, 0.0152, 0.8693], ["O", 0.1417, 0.6253, 0.7257], ["Lu", 0.3041, 0.0429, 0.9326], ["O", 0.1823, 0.8878, 0.8477], ["Y", 0.2613, 0.5054, 0.8137], ["O", 0.6506, 0.5944, 0.9058], ["Y", 0.7009, 0.2484, 0.8119], ["Y", 0.0421, 0.7183, 0.8134], ["Lu", 0.9917, 0.1637, 0.8122], ["O", 0.9725, 0.9642, 0.9604], ["O", 0.6661, 0.3948, 0.8397], ["Y", 0.0264, 0.1463, 0.9335], ["O", 0.9437, 0.8136, 0.7825], ["O", 0.12, 0.1216, 0.7806], ["Lu", 0.0227, 0.9161, 0.8735], ["O", 0.3542, 0.4497, 0.9076], ["O", 0.4567, 0.2569, 0.9015], ["Lu", 0.5021, 0.3994, 0.8116], ["O", 0.3406, 0.9873, 0.7302], ["O", 0.6764, 0.0819, 0.9041], ["O", 0.0051, 0.4875, 0.6641], ["O", 0.6739, 0.8342, 0.662], ["O", 0.0769, 0.3606, 0.7831], ["Lu", 0.2126, 0.5063, 0.9301], ["Lu", 0.2632, 0.7707, 0.8741], ["Lu", 0.0193, 0.6682, 0.9371], ["O", 0.3502, 0.2142, 0.9608], ["Y", 0.7781, 0.8104, 0.8143], ["O", 0.4146, 0.7348, 0.8953], ["O", 0.8741, 0.9639, 0.9023], ["O", 0.8278, 0.473, 0.7184], ["O", 0.8352, 0.6577, 0.6637], ["O", 0.9401, 0.7394, 0.9027], ["Lu", 0.282, 0.2854, 0.8737], ["O", 0.3268, 0.4711, 0.7209], ["Lu", 0.113, 0.9617, 0.7538], ["O", 0.1727, 0.3399, 0.9598], ["Lu", 0.5094, 0.8854, 0.9315], ["O", 0.9792, 0.7979, 0.7218], ["O", 0.9899, 0.9774, 0.6622], ["Lu", 0.1888, 0.2981, 0.7525], ["O", 0.1342, 0.3226, 0.8464], ["Y", 0.0093, 0.6616, 0.691], ["O", 0.994, 0.4812, 0.9579], ["O", 0.147, 0.6038, 0.8382], ["Lu", 0.0082, 0.1456, 0.6882], ["Lu", 0.8178, 0.6388, 0.7552], ["O", 0.1745, 0.333, 0.6632], ["O", 0.4657, 0.9997, 0.6609], ["Lu", 0.8168, 0.2928, 0.9335], ["Y", 0.5109, 0.3985, 0.9353], ["O", 0.3499, 0.2171, 0.8376], ["O", 0.363, 0.4199, 0.7801], ["O", 0.502, 0.3154, 0.7141], ["O", 0.5022, 0.2184, 0.7874], ["Y", 0.9548, 0.421, 0.7534], ["O", 0.4706, 0.0149, 0.9588], ["O", 0.5271, 0.0684, 0.836], ["O", 0.675, 0.6445, 0.7211], ["O", 0.6538, 0.8097, 0.8532], ["Y", 0.2936, 0.0083, 0.6836], ["Y", 0.54, 0.8856, 0.6857], ["O", 0.2203, 0.8785, 0.7839], ["O", 0.1189, 0.609, 0.9016], ["O", 0.852, 0.1601, 0.6606], ["O", 0.8384, 0.6547, 0.9604], ["Y", 0.1951, 0.5128, 0.6903], ["Lu", 0.7768, 0.5547, 0.8752], ["O", 0.1655, 0.095, 0.9014], ["O", 0.1807, 0.1501, 0.7168], ["O", 0.0059, 0.3135, 0.7166]]}, "definitions": "The barrier for holes is the channel's valence edge less the insulator's, and that for electrons is the insulator's conduction edge less the channel's. By our own rule, the glass's valence edge passes over one filled level for every 20 anions, which in oxides usually puts it 0.2 to 0.7 eV under the highest, and with nitrogen can put it further. Its conduction edge passes over up to as many empty levels that are spread over fewer than ten atoms.", "notes_on_the_results": {"caveats": ["Half or more of this design's stacks partly crystallised, so its mean barriers aren't those of a wholly amorphous insulator."]}, "run_times": ["r²SCAN and HSE06 on the channel's crystal (4 atoms): 11 s on 16 vCPUs (Intel Xeon).", "melt, quench and vibrations of the glass with PET-MAD, 6 runs (100 atoms): 1,246 to 2,812 s each on 4 vCPUs (AMD EPYC).", "r²SCAN relaxation of the glass in the DFT code, 6 runs (100 atoms): 221 to 1,727 s each on 16 vCPUs (AMD EPYC, Intel Xeon).", "levels of the glass in the DFT code, once with HSE06 and twice with dielectric-dependent PBE0, 6 runs (100 atoms): 574 to 1,264 s each on 16 vCPUs (Intel Xeon).", "melt and quench of the insulator on the channel with PET-MAD, 10 runs (277 atoms): 1,015 to 1,578 s each on 16 vCPUs (AMD EPYC).", "r²SCAN relaxation of the stack in the DFT code, 10 runs (367 atoms): 372 to 1,141 s each on 16 vCPUs (Intel Xeon)."]}